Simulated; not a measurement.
{"formula": "YRe4Si2", "space_group": "P4_2/mnm", "property": "optical response and colour of a metal", "method": {"name": "r²SCAN", "program": "dft", "known_error": "In our tests on 21 metals, its reflectance near 633 nm missed the measured one by 4 percentage points in the median, but by 19 to 28 in copper, TiN and AuAl₂, and in an earlier test by 38 in VN."}, "notes": ["The spectrum is that of independent particles, without local fields or spin–orbit coupling. The free electrons' damping isn't calculated, but taken as 0.1 eV. The transitions between bands are smeared by 0.1 eV, and their lifetimes, which would smooth peaks and dips, are left out.", "A reflectance is a flat surface's at normal incidence, and the colour is that of its mirror reflection in daylight. They and ε are means over polarisations. The film is free-standing and has that mean ε, and the sunlight is AM1.5G. The sphere is far smaller than the wavelength, and a value for a range is a mean over photon energy. The dip is the lowest clear local minimum from 390 to 750 nm, and its place is only rough.", "The lowest plasmon is taken as the first energy at which ε₁ rises through zero with an ε₂ under 2, or under 5 if that zero is sharp. The strongest peak of energy loss can lie far higher. Over 8 eV ε₁ often grazes zero, so the plasmon can be many eV wide, and another zero could have counted. Its energy hasn't been tested against measurement."], "caution": "The crystal's structure or ground state is in some doubt; see the notes after the results.", "values": {"unscreened_plasma_energy_of_free_electrons_eV": 3.75, "least_unscreened_plasma_energy_over_polarisations_eV": 3.11, "polarisation_of_plasmon_and_onset": "along c", "lowest_plasmon_eV": 22.28, "interband_onset_eV": null, "reflectance_percent": {"450 nm": 53, "550 nm": 48, "633 nm": 48, "650 nm": 48}, "permittivity_at_633_nm": {"ε1": 12, "ε2": 20}, "dip_in_reflectance": {"wavelength_nm": 580, "reflectance_percent": 46}, "interband_ε2": {"0.5 eV": 24, "0.75 eV": 14, "1 eV": 19, "1.25 eV": 21, "1.5 eV": 19, "2 eV": 19, "3 eV": 25, "5 eV": 10}, "colour_CIELAB": {"L*": 75, "a*": 0, "b*": -5, "C*": 5}, "sunlight_absorbed_by_an_opaque_piece_percent": 48, "daylight_through_a_10_nm_film_percent": 21, "width_of_hyperbolic_range_eV": 0.0, "absorption_of_a_small_sphere_in_water_um2_per_um3": {"400 to 700 nm": 7.9, "700 to 1350 nm": 4.7}, "mean_interband_ε2_from_800_to_2500_nm": 18}, "structure": {"cell": {"a": 7.362, "c": 4.122}, "sites": [["Y", "2a", 0, 0, 0], ["Re", "8i", 0.1576, 0.5938, 0], ["Si", "4f", 0.2908, 0.2908, 0]], "relaxed_in": "r²SCAN", "starting_structure": "a calculated one from the Materials Project"}, "ground_state": {"method": "r²SCAN", "program": "dft", "energy_above_hull_meV_per_atom": 0, "magnetic_order": "none"}, "notes_on_the_results": {"notes": ["The free electrons' plasma energy is 3.75 eV (3.1 across c and 4.8 along c). The plasmon is given for light polarised along c, where the crystal conducts best. That polarisation's ε₁ first rises through zero at 1.08 eV, but with an ε₂ of 15 that is too damped to count as a plasmon. The lowest zero that is sharp, or has little loss, is the plasmon at 22.28 eV.", "Up to 8 eV, the mean ε₂ of the transitions between bands has a local peak of 26 at 2.8 eV. For light polarised along c, the ε₂ of the transitions between bands is already over 1 at 0.3 eV, the lowest energy that is looked at, so no onset is given. A clear window, in which it stays under 1 just above the plasmon, is looked for only where the plasmon lies under 5 eV.", "At 633 nm, by axis, ε is 13 + 24i across c and 11 + 13i along c. Depending on the polarisation, it reflects 52% across c and 41% along c, a contrast of 11 points.", "The absorption of a small sphere of it in water has no strong, clear peak between 0.5 and 5 eV, but rises to 47 μm² per μm³ by 5 eV. The sphere's plasmon needs ε₁ near −3.5 and a small ε₂.", "From 4.78 eV to 7.14 eV, ε₁ is negative for one polarisation and positive for another, and that is the widest of several such stretches. But to count as hyperbolic it has to be larger in size than ε₂ in both, and no such range is 0.05 eV wide. Within that stretch it comes nearest at 6.26 eV, where ε is −1.6 + 7.3i across c and 1.7 + 8.0i along c.", "The remaining notes are on the crystal's structure and ground state.", "Learned potentials relaxed some other structures of this formula and put them higher, and DFT didn't calculate them, so one may still be lower."]}, "run_times": {"this_property": ["r²SCAN single point with independent-particle optics (14 atoms, 252 k-points, 118 empty bands): 77 min on 4 vCPUs (AMD EPYC)."]}}